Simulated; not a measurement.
{"formula": "Sc2NiCuGa4", "space_group": "Amm2", "property": "orbital make-up of the electronic states", "method": {"name": "r²SCAN, with Löwdin's projections of the states", "program": "our DFT code", "known_error": "In our tests on 61 crystals, our DFT code and VASP agreed within 0.05 eV on a centre and 1 point on a share nine times in ten, but another choice of orbitals often changes a share by 10 to 60% of itself, and typically moves a centre by 0.1 eV, or by 0.3 for an early metal's d and 0.7 for a metal's p."}, "notes": ["Our DFT code projects the states on free atoms' orbitals, made orthogonal by Löwdin's method, and our own script averages over energy, so counts and shares are approximate.", "A shell's centre is the mean energy of the middle 80% of its filled states, over all its element's atoms, and its marks are the means around their 10% and 90% points. Its count includes its share of the bonds, so a formally empty shell has one too.", "Energies are from the Fermi level, and states are counted down to −12 eV, or −17 for Sc 3d, Ga 4s and Ga 4p. A shell may have gaps between its marks, so its centre is a mean and needn't be a level. Weight in a distant band can pull a mark far out, and the centre too.", "Densities of states are of both spins, and are converged to about 5%, except beside narrow peaks and in dips. Those at the Fermi level are averaged over about 0.1 eV, so beside a steep edge they take in its tail.", "The rest of the states lies in shells that aren't named, such as most elements' outer s, or in no orbital, as between the atoms. Most metals' empty p shells aren't projected on, so their neighbours' counts and shares take in part of that weight.", "The d shell of Sc is wide enough to take in part of the neighbours' states, so its weight in the filled states and at the Fermi level can be too high."], "values": {"filled_shells": {"Sc 3d": {"electrons_per_atom": 1.9, "centre_eV": -2.14, "lower_mark_eV": -6.3, "upper_mark_eV": -0.4}, "Ni 3d": {"electrons_per_atom": 8.8, "centre_eV": -2.22, "lower_mark_eV": -3.3, "upper_mark_eV": -1.2}, "Cu 3d": {"electrons_per_atom": 9.6, "centre_eV": -3.96, "lower_mark_eV": -4.7, "upper_mark_eV": -3.0}, "Ga 4s": {"electrons_per_atom": 1.1, "centre_eV": -7.07, "lower_mark_eV": -9.8, "upper_mark_eV": -2.6}, "Ga 4p": {"electrons_per_atom": 2.5, "centre_eV": -3.46, "lower_mark_eV": -7.9, "upper_mark_eV": -0.9}}, "states_at_the_fermi_level_per_eV_per_atom": 0.25, "mean_states_per_eV_per_atom_in_ranges_from_the_fermi_level": {"−1.5 to 0 eV": 0.5, "−0.3 to 0 eV": 0.26, "0 to 0.3 eV": 0.3, "0 to 1.5 eV": 0.49}, "shares_at_the_fermi_level_percent": {"Sc 3d": 49, "Ga 4p": 29, "Ni 3d": 11, "Cu 3d": 3, "Ga 4s": 3, "the rest": 5}, "states_at_the_fermi_level_per_eV_per_atom_of_its_element": {"Sc 3d": 0.49, "Ni 3d": 0.21, "Cu 3d": 0.066, "Ga 4s": 0.013, "Ga 4p": 0.15}}, "structure": {"cell": {"a": 6.37, "b": 4.07, "c": 9.568}, "sites": [["Sc", "2a", 0, 0, 0], ["Sc", "2b", 0.5, 0, 0.156], ["Ni", "2a", 0, 0, 0.2816], ["Cu", "2b", 0.5, 0, 0.8714], ["Ga", "4c", 0.1973, 0, 0.7103], ["Ga", "4c", 0.2972, 0, 0.4425]], "relaxed_in": "r²SCAN", "starting_structure": "a calculated one from the Open Quantum Materials Database"}, "ground_state": {"method": "r²SCAN", "program": "our DFT code", "energy_above_hull_meV_per_atom": 0, "magnetic_order": "none"}, "notes_on_the_results": {"notes": ["Within 1.5 eV of the Fermi level the density of states, per eV and atom and averaged over about 0.1 eV, is highest (0.79) at the lower end of that range. Within 1.5 eV of the Fermi level it is lowest (0.25) at −0.05 eV."]}, "run_times": {"this_property": ["Our DFT code, r²SCAN single point with density of states (8 atoms, 600 k-points, 3,564-point k-mesh for the density of states): 58 s on 16 vCPUs (AMD EPYC)."]}}